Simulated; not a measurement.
{"formula": "CsAlVF6", "space_group": "Imma", "property": "Bader charges", "method": {"name": "r²SCAN+U (U = 1 eV on V), with Bader's analysis of the density", "program": "our DFT code", "known_error": "In our tests on over 100 crystals, our DFT code's and VASP's mean charges of an element differed by 0.01 e in the median, and by about 0.3 e at most, in perchlorates, where our DFT code's match a calculation with all the electrons."}, "notes": ["Sites are numbered by element in the order of the structure's list, and are given only where an element's atoms differ by 0.05 e or more.", "A Bader charge is not an oxidation state: in a salt it's usually smaller, and in an alloy it also counts how the atoms share the space.", "Our own script averages the atoms' charges, and gives any maximum of the density on a bond between two like atoms of a non-metal or metalloid to those atoms.", "The remaining notes are on the crystal's structure and ground state.", "In our tests on five chlorides and bromides, the gap in r²SCAN with a U was up to 1.5 eV too narrow. We have tested no fluoride, whose gap may be several eV too narrow.", "r²SCAN+U can choose the wrong magnetic order, or give one to a crystal that really has none."], "caution": "The crystal's structure or ground state is in some doubt; see the notes after the results.", "values": {"mean_charges_e": {"Cs": 0.94, "Al": 2.64, "V": 1.63, "F": -0.87}, "charges_of_unlike_sites_e": {"F1": -0.9, "F2": -0.83, "F3": -0.87}, "mean_basin_volumes_Å3": {"Cs": 36.0, "Al": 3.0, "V": 10.3, "F": 14.1}}, "structure": {"cell": {"a": 7.109, "b": 7.398, "c": 10.164}, "sites": [["Cs", "4e", 0, 0.25, 0.6157], ["Al", "4c", 0.25, 0.25, 0.25], ["V", "4a", 0, 0, 0], ["F", "4e", 0, 0.25, 0.2893], ["F", "4e", 0, 0.25, 0.9103], ["F", "16j", 0.2163, 0.078, 0.1278]], "relaxed_in": "r²SCAN+U (U = 1 eV on V)", "starting_structure": "a calculated one from the Alexandria database"}, "ground_state": {"method": "r²SCAN+U", "program": "our DFT code", "energy_above_hull_meV_per_atom": 0, "magnetic_order": "ferromagnetic", "kind_of_order_is_decided_in_this_method": false}, "notes_on_the_results": {"notes": ["The remaining notes are on the crystal's structure and ground state.", "The magnetic order is undecided, since the lowest states are too close to rank with confidence.", "The gap depends on the order: in r²SCAN+U and on the same k-points, another state, with opposed spins and no net moment, has a gap that is 0.12 eV wider."]}, "run_times": {"this_property": ["Our DFT code, r²SCAN+U single point with Bader charges (18 atoms, 6×6×6 k-mesh, spin-polarised): 30 s on 16 vCPUs (Intel Xeon)."]}}